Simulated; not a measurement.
{"material": "P6₃/mmc Re(0001) on P4/mbm Hf₃Si₂(110)", "family": "joints between two conductors", "design": {"substrate": "Hf3Si2", "film": "Re", "fit": 1}, "method": "One abrupt interface between two stoichiometric slabs in vacuum, at 0 K, with the film strained to the substrate. Indices are on the axes of each space group's standard setting. Each crystal was relaxed beforehand in r²SCAN+rVV10 in VASP. The learned potential PET-MAD ranked its faces and endings, and with D3 chose the arrangement, and but for magnetic metals and some other magnets set the film's thinning and inner displacements and each slab's far face, which DFT holds as they are. r²SCAN+rVV10 in our DFT code (PAW, 480 eV, dipole correction) relaxed up to 6 Å on each side of the interface, and the same atoms of each slab alone, for up to three pairs of endings. The values are those of the pair with the highest work of separation less the cost of its two cuts, which is the potential's less what the bare slabs gain in DFT.", "check_against_measurements": {"summary": "The works were compared with published values for 30 pairs. The 6 pairs of solid elements, whose values rest on estimated surface energies, were 0.27 J/m² off (root mean square), but the 24 of a metal on a carbide, nitride or boride, mostly measured as liquid drops and then raised by 28% (the median by which the solid metals' calculated surface energies exceed their liquids' measured surface tensions), were 1.3 J/m² too high on average, and their differences hardly beat predicting none (1.15 against 1.26 J/m²). The work functions of 41 faces, nearly all of elements, were 0.31 eV off, and 0.11 eV too low on average. Works between other compounds, and the distance, are unchecked. About a fifth of the library was added after this comparison: most of its magnets, ordered alloys and semimetals, every crystal of over 24 atoms, and those with Pr, Nd or a noble gas.", "properties": {"work of separation": {"bar": "missed, with an error in a change of 1.18 J/m², against a bar of 0.45 and 1.44 for predicting no change", "least_change_taken_as_resolved": "1.45 J/m²"}, "contact potential": {"bar": "missed, with an error in a change of 0.41 eV, against a bar of 0.30 and 0.82 for predicting no change", "least_change_taken_as_resolved": "0.45 eV"}}}, "warnings": ["Nothing tests how far the two crystals would react in time, or whether this interface could be grown. Other faces, endings or oxygen contents can give very different values."], "substrate": {"formula": "Hf3Si2", "space_group": "P4/mbm", "lattice_lengths_A": [6.986, 6.986, 3.644], "face": "(110)", "cells_in_the_ending": 1, "outer_planes_before_relaxing": "Si, Hf at 0.5 Å, Hf₂ at 1.2 Å, Hf at 2.0 Å", "on_the_relaxed_bare_face": "each element's outermost atom lies at a depth of 0.0 Å for Si and 0.5 Å for Hf", "bare_work_function_eV": 4.43}, "film": {"formula": "Re", "space_group": "P6_3/mmc", "lattice_lengths_A": [2.751, 2.751, 4.448], "face": "(0001)", "cells_in_the_ending": 1, "outer_planes_before_relaxing": "Re, Re at 2.2 Å", "note": "The lattice lengths are the unstrained crystal's, and the bare levels the strained film's.", "bare_work_function_eV": 5.09}, "fit": "11 cells of Re(0001) on 2 of Hf₃Si₂(110), with [5-4-10] along [001], in 72.0 Å² and 126 atoms; the film is strained by +2.6% and −2.7% in the plane and +0.1% along its normal", "values": {"work_of_separation_J_per_m2": 4.79, "shortest_distance_across_A": 2.35, "contact_potential_eV": 0.66}, "standard_errors": {"work_of_separation_J_per_m2": 0.05, "contact_potential_eV": 0.14, "shortest_distance_across_A": 0.08}, "definitions": {"work_of_separation_J_per_m2": "The energy to part the interface into two relaxed slabs, with the film still strained.", "shortest_distance_across_A": "The shortest distance between an atom of the substrate and one of the film.", "contact_potential_eV": "The film's work function less the substrate's, on the bare faces that join.", "standard_errors": "Rough allowances for tied endings, a field in a slab, charge in r²SCAN's bands or a semimetal's gap on the k-mesh. They aren't statistical, and leave out the method's own error."}, "search": ["the learned potential PET-MAD, with D3's dispersion, relaxed 30 placings of 3 pairs of endings, and has a work of separation of 5.20 J/m² for this one", "Hf₃Si₂ ends, before relaxing and in one cell of its face, in Si, Hf at 0.5 Å, Hf₂ at 1.2 Å, Hf at 2.0 Å", "Re ends, before relaxing and in one cell of its face, in Re, Re at 2.2 Å"], "other_endings": ["in the same DFT with Hf₃Si₂ ending in Hf, Hf₂ at 0.8 Å, Hf at 1.5 Å, Si at 2.0 Å, which ranks 0.05 J/m² behind: contact potential +0.94 eV and work of separation 4.70 J/m², with a bare work function of 4.15 eV for Hf₃Si₂ and Re–Hf nearest across (its joined cell's furthest atom, of Re, moved 0.58 Å)", "in the same DFT with Hf₃Si₂ ending in Si, Hf₂Si₂ at 1.2 Å, Si at 2.4 Å, Hf at 2.9 Å, which ranks 0.71 J/m² behind: contact potential +0.47 eV and work of separation 4.05 J/m², with a bare work function of 4.61 eV for Hf₃Si₂ and Re–Si nearest across (its joined cell's furthest atom, of Si, moved 0.38 Å)", "another pair of endings ties with the first, in this ranking or in the potential's alone, so its values could have come first"], "bonding": "shortest distance across 2.35 Å (Re–Si, the film's atom first); contacts within 1.17 times their covalent radii and 0.7 Å of both atoms' shortest: Re–Si 9.7 per nm² at 2.35–2.91 Å, Re–Hf 22.2 per nm² at 2.64–3.26 Å", "structure": {"cell_A": [[7.289, 0.0, 0.0], [0.0, 9.88, 0.0], [0.0, 0.0, 40.32]], "symbols": "Hf Hf Si Si Si Hf Hf Hf Hf Si Hf Hf Si Si Si Hf Hf Hf Hf Si Hf Hf Si Si Si Hf Hf Hf Hf Si Hf Hf Si Si Si Hf Hf Hf Hf Si Hf Hf Si Si Si Hf Hf Hf Hf Si Hf Hf Si Si Si Hf Hf Hf Hf Si Re Re Re Re Re Re Re Re Re Re Re Re Re Re Re Re Re Re Re Re Re Re Re Re Re Re Re Re Re Re Re Re Re Re Re Re Re Re Re Re Re Re Re Re Re Re Re Re Re Re Re Re Re Re Re Re Re Re Re Re Re Re Re Re Re Re", "substrate_atoms": 60, "positions_from_the_learned_potential_A": [[1.82, 4.25, 7.23], [1.82, 0.69, 7.24], [7.29, 6.19, 7.08], [7.29, 8.63, 7.08], [7.29, 2.47, 8.21], [1.82, 7.41, 8.74], [7.29, 0.01, 9.57], [7.29, 4.93, 9.57], [1.82, 2.47, 10.3], [0.0, 7.41, 10.79], [1.82, 9.12, 12.02], [1.82, 5.7, 12.02], [0.0, 1.25, 12.02], [0.0, 3.69, 12.02], [0.0, 7.41, 13.24], [1.82, 2.47, 13.73], [0.0, 4.94, 14.49], [0.0, 0.0, 14.49], [1.82, 7.41, 15.23], [0.0, 2.47, 15.72], [1.83, 4.22, 16.98], [1.81, 0.75, 16.95], [7.27, 6.18, 16.94], [0.01, 8.65, 16.94], [0.0, 2.48, 18.12], [1.81, 7.36, 18.54], [0.12, 0.04, 19.61], [7.18, 4.93, 19.63], [1.87, 2.6, 19.94], [0.02, 7.43, 20.53], [5.46, 4.25, 7.23], [5.46, 0.69, 7.24], [3.64, 6.19, 7.08], [3.64, 8.63, 7.08], [3.64, 2.47, 8.21], [5.47, 7.41, 8.74], [3.64, 0.01, 9.57], [3.64, 4.93, 9.57], [5.47, 2.47, 10.3], [3.65, 7.41, 10.79], [5.47, 9.12, 12.02], [5.47, 5.7, 12.02], [3.64, 1.25, 12.02], [3.64, 3.69, 12.02], [3.64, 7.41, 13.24], [5.47, 2.47, 13.73], [3.64, 4.94, 14.49], [3.64, 0.0, 14.49], [5.47, 7.42, 15.23], [3.65, 2.47, 15.7], [5.48, 4.19, 16.94], [5.47, 0.73, 16.98], [3.67, 6.18, 16.93], [3.63, 8.64, 16.93], [3.65, 2.46, 18.05], [5.47, 7.48, 18.57], [3.37, 0.05, 19.55], [3.93, 4.86, 19.53], [5.42, 2.36, 19.96], [3.6, 7.34, 20.4], [0.75, 7.65, 33.24], [6.94, 8.82, 31.11], [0.75, 7.64, 28.85], [6.93, 8.82, 26.65], [0.76, 7.64, 24.48], [6.91, 8.89, 22.37], [2.73, 9.44, 33.24], [1.64, 0.74, 31.11], [2.74, 9.44, 28.85], [1.67, 0.74, 26.64], [2.74, 9.43, 24.32], [1.7, 0.75, 22.14], [5.38, 8.55, 33.24], [4.29, 9.72, 31.11], [5.39, 8.54, 28.85], [4.28, 9.74, 26.63], [5.35, 8.52, 24.45], [4.37, 9.69, 22.14], [2.07, 2.26, 33.24], [0.98, 3.43, 31.11], [2.08, 2.25, 28.85], [0.98, 3.42, 26.64], [2.1, 2.24, 24.36], [0.92, 3.48, 22.28], [4.72, 1.36, 33.24], [3.63, 2.54, 31.11], [4.73, 1.35, 28.85], [3.63, 2.55, 26.62], [4.71, 1.35, 24.36], [3.65, 2.49, 22.14], [0.08, 0.46, 33.24], [6.28, 1.64, 31.11], [0.09, 0.46, 28.85], [6.26, 1.64, 26.65], [0.1, 0.47, 24.49], [6.41, 1.57, 22.29], [1.41, 4.95, 33.24], [0.32, 6.13, 31.11], [1.42, 4.95, 28.85], [0.31, 6.12, 26.65], [1.46, 4.92, 24.5], [0.37, 6.02, 22.41], [4.06, 4.06, 33.24], [2.97, 5.23, 31.11], [4.07, 4.05, 28.85], [2.99, 5.25, 26.63], [4.05, 4.06, 24.33], [2.93, 5.24, 22.1], [6.71, 3.16, 33.24], [5.62, 4.33, 31.11], [6.72, 3.15, 28.85], [5.61, 4.33, 26.65], [6.68, 3.18, 24.45], [5.59, 4.3, 22.15], [3.4, 6.75, 33.24], [2.31, 7.92, 31.11], [3.4, 6.74, 28.85], [2.33, 7.93, 26.63], [3.4, 6.76, 24.26], [2.14, 8.01, 22.1], [6.05, 5.85, 33.24], [4.96, 7.03, 31.11], [6.05, 5.85, 28.85], [4.94, 7.03, 26.64], [6.01, 5.83, 24.44], [5.13, 6.94, 22.13]], "relaxed_positions_A": [[1.82, 4.25, 7.23], [1.82, 0.69, 7.24], [7.29, 6.19, 7.08], [7.29, 8.63, 7.08], [7.29, 2.47, 8.21], [1.82, 7.41, 8.74], [7.29, 0.01, 9.57], [7.29, 4.93, 9.57], [1.82, 2.47, 10.3], [0.0, 7.41, 10.79], [1.82, 9.12, 12.02], [1.82, 5.7, 12.02], [0.0, 1.25, 12.02], [0.0, 3.69, 12.02], [0.0, 7.41, 13.24], [1.82, 2.47, 13.73], [0.0, 4.94, 14.49], [0.0, 0.0, 14.49], [1.82, 7.4, 15.25], [0.0, 2.47, 15.73], [1.82, 4.21, 17.0], [1.81, 0.75, 16.98], [7.25, 6.17, 16.98], [-0.01, 8.65, 16.97], [0.0, 2.48, 18.16], [1.8, 7.36, 18.54], [0.14, 0.05, 19.61], [7.16, 4.95, 19.65], [1.85, 2.58, 20.05], [0.04, 7.44, 20.52], [5.46, 4.25, 7.23], [5.46, 0.69, 7.24], [3.64, 6.19, 7.08], [3.64, 8.63, 7.08], [3.64, 2.47, 8.21], [5.47, 7.41, 8.74], [3.64, 0.01, 9.57], [3.64, 4.93, 9.57], [5.47, 2.47, 10.3], [3.65, 7.41, 10.79], [5.47, 9.12, 12.02], [5.47, 5.7, 12.02], [3.64, 1.25, 12.02], [3.64, 3.69, 12.02], [3.64, 7.41, 13.24], [5.47, 2.47, 13.73], [3.64, 4.94, 14.49], [3.64, 0.0, 14.49], [5.46, 7.42, 15.25], [3.64, 2.47, 15.72], [5.47, 4.17, 16.97], [5.46, 0.75, 17.0], [3.67, 6.17, 16.96], [3.63, 8.65, 16.97], [3.62, 2.45, 18.11], [5.44, 7.46, 18.64], [3.38, 0.03, 19.6], [3.91, 4.84, 19.53], [5.42, 2.37, 20.02], [3.5, 7.25, 20.43], [0.78, 7.65, 33.28], [6.98, 8.83, 31.16], [0.79, 7.65, 28.9], [6.99, 8.81, 26.72], [0.82, 7.68, 24.5], [6.98, 8.87, 22.42], [2.77, 9.45, 33.28], [1.68, 0.74, 31.16], [2.78, 9.44, 28.9], [1.7, 0.72, 26.73], [2.82, 9.47, 24.42], [1.74, 0.77, 22.25], [5.42, 8.55, 33.28], [4.33, 9.72, 31.16], [5.43, 8.54, 28.9], [4.35, 9.71, 26.71], [5.42, 8.5, 24.43], [4.43, 9.74, 22.25], [2.11, 2.26, 33.28], [1.02, 3.44, 31.16], [2.12, 2.26, 28.9], [1.03, 3.4, 26.72], [2.16, 2.25, 24.4], [0.95, 3.52, 22.38], [4.76, 1.36, 33.28], [3.67, 2.54, 31.16], [4.77, 1.36, 28.9], [3.69, 2.53, 26.71], [4.78, 1.38, 24.38], [3.7, 2.5, 22.18], [0.12, 0.47, 33.28], [6.32, 1.64, 31.16], [0.13, 0.46, 28.9], [6.32, 1.62, 26.73], [0.13, 0.49, 24.49], [6.5, 1.58, 22.31], [1.45, 4.96, 33.28], [0.36, 6.13, 31.16], [1.45, 4.95, 28.9], [0.36, 6.1, 26.73], [1.53, 4.96, 24.52], [0.46, 6.08, 22.44], [4.1, 4.06, 33.28], [3.01, 5.23, 31.16], [4.1, 4.05, 28.9], [3.03, 5.23, 26.72], [4.11, 4.08, 24.38], [3.0, 5.26, 22.16], [6.75, 3.16, 33.28], [5.66, 4.33, 31.16], [6.75, 3.15, 28.9], [5.66, 4.32, 26.73], [6.75, 3.19, 24.48], [5.63, 4.34, 22.22], [3.43, 6.75, 33.28], [2.34, 7.93, 31.16], [3.44, 6.75, 28.9], [2.37, 7.9, 26.69], [3.48, 6.77, 24.31], [2.28, 8.05, 22.27], [6.08, 5.85, 33.28], [4.99, 7.03, 31.16], [6.09, 5.85, 28.9], [5.01, 7.01, 26.74], [6.11, 5.85, 24.43], [5.23, 6.91, 21.98]], "largest_force_eV_per_A": 0.066}, "run_times": ["structure search with the learned potential PET-MAD and D3 (126 atoms): 268 s on 16 vCPUs (AMD EPYC).", "r²SCAN+rVV10 relaxation of a slab in our DFT code, 7 runs (60 to 126 atoms): 67 to 690 s each on 16 vCPUs (AMD EPYC).", "r²SCAN+rVV10 single point of a slab in our DFT code, 3 runs (126 atoms): 291 to 387 s each on 60 vCPUs (Intel Xeon).", "r²SCAN+rVV10 single point of a slab in our DFT code, 4 runs (60 to 66 atoms): 86 to 152 s each on 16 vCPUs (AMD EPYC)."]}